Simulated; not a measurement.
{"formula": "LiTl2CuS2", "space_group": "Ibam", "property": "Bader charges", "method": {"name": "r²SCAN+rVV10, with Bader's analysis of the density", "program": "our DFT code", "known_error": "In our tests on over 100 crystals, our DFT code's and VASP's mean charges of an element differed by 0.01 e in the median, and by about 0.3 e at most, in perchlorates, where our DFT code's match a calculation with all the electrons."}, "notes": ["A Bader charge is not an oxidation state: in a salt it's usually smaller, and in an alloy it also counts how the atoms share the space.", "Our own script averages the atoms' charges, and gives any maximum of the density on a bond between two like atoms of a non-metal or metalloid to those atoms.", "The values leave out spin–orbit coupling.", "The remaining notes are on the crystal's structure and ground state.", "r²SCAN+rVV10 puts Cu's and Ag's filled d levels too high, so such a compound's gap is typically 0.6 to 1.1 eV too narrow, and can close.", "With spin–orbit coupling a gap in r²SCAN+rVV10 is usually too narrow, so it needn't be nearer the real one than the gap without."], "values": {"mean_charges_e": {"Li": 0.87, "Tl": 0.52, "Cu": 0.44, "S": -1.18}, "mean_basin_volumes_Å3": {"Li": 3.2, "Tl": 28.9, "Cu": 12.7, "S": 25.5}}, "structure": {"cell": {"a": 5.528, "b": 16.52, "c": 5.466}, "sites": [["Li", "4a", 0, 0, 0.25], ["Tl", "8j", 0.2461, 0.3291, 0], ["Cu", "4b", 0.5, 0, 0.25], ["S", "8j", 0.2474, 0.5849, 0]], "relaxed_in": "r²SCAN+rVV10", "starting_structure": "a calculated one from the Alexandria database"}, "ground_state": {"method": "r²SCAN+rVV10", "program": "our DFT code", "energy_above_hull_meV_per_atom": 21, "magnetic_order": "none"}, "run_times": {"this_property": ["Our DFT code, r²SCAN+rVV10 single point with Bader charges (12 atoms, 147 k-points): 34 s on 4 vCPUs (Intel Xeon)."]}}